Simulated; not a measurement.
{"formula": "SrCaCoF7", "space_group": "Pnma", "property": "surface energy and band edges", "of": {"face": "(0 1 0)", "terminations": ["F, with F at 0.09 Å and SrCaCoF3 at 1.36 Å beneath it as cut", "F, with F at 0.10 Å and SrCaCoF3 at 1.36 Å beneath it as cut"]}, "method": {"name": "r²SCAN+U (U = 2.3 eV on Co) on a slab, with HSE06 for the band edges that are marked so", "program": "dft", "known_error": "Magnets with a gap are untested, and on ten faces of other crystals ionisation energies were on average 0.8 eV too low in r²SCAN and 0.4 eV off in HSE06, and up to 1.7 and 1.1 too low. No slab in those tests had a U."}, "notes": ["The slab was started in the crystal's magnetic order, and no other was tried at the face.", "The band edges are the crystal's own, and leave out the face's states in the gap, which either side may hold.", "The moments are sizes, for each element's outermost atoms, however deep those lie. Each is within a sphere whose radius is about 0.4 of its atom's shortest bond, so a change in that bond at the face changes the value by that alone.", "The cut breaks 5.1 Ca–F (2.35 Å) and 5.1 Sr–F (2.42 Å) bonds per nm², for the two new faces together.", "The slab's two sides differ, so its energy and stress are their means, and any pair of numbers is in the order of the terminations.", "The slab is bare and stoichiometric. A learned potential (PET-OMat) chose its cut and starting positions, from which r²SCAN+U relaxed it, with its middle held. A reconstruction may have been missed.", "The remaining notes are on the crystal's structure and ground state.", "In our tests on five chlorides and bromides, the gap in r²SCAN with a U was up to 1.5 eV too narrow. We have tested no fluoride, whose gap may be several eV too narrow.", "r²SCAN+U can choose the wrong magnetic order, or give one to a crystal that really has none."], "caution": "Some of these results are doubtful; see the notes after them.", "structure": {"cell": {"a": 7.923, "b": 7.282, "c": 9.875}, "sites": [["Sr", "4c", 0.1931, 0.25, 0.1099], ["Ca", "4c", 0.3789, 0.25, 0.7552], ["Co", "4c", 0.1795, 0.25, 0.4448], ["F", "4c", 0.1242, 0.25, 0.8625], ["F", "4c", 0.384, 0.25, 0.3566], ["F", "4c", 0.4638, 0.25, 0.9796], ["F", "8d", 0.1082, 0.0627, 0.3147], ["F", "8d", 0.2401, 0.5758, 0.0791]], "relaxed_in": "r²SCAN+U (U = 2.3 eV on Co)", "starting_structure": "a guess, made by putting other elements into another crystal's structure, and relaxing or resizing it with learned potentials", "slab": {"atoms": 120, "thickness_A": 21.8, "surface_cell": {"a": 7.92, "b": 9.87, "gamma": 90.0}}}, "values": {"mean_surface_energy_J_per_m2": 0.4, "ionisation_energy_eV": [8.82, 8.79], "electron_affinity_eV": [6.08, 6.05], "ionisation_energy_hse06_eV": [9.87, 9.85], "electron_affinity_hse06_eV": [5.53, 5.51], "filled_surface_states_above_valence_top_eV": 0.55, "mean_tensile_surface_stress_averaged_over_directions_N_per_m": 0.7, "outer_atoms_move_out_from_slab_middle_A": [{"F": -0.08}, {"F": -0.07}], "moment_within_spheres_of_topmost_atoms_μB": [{"Co": 3.12}, {"Co": 3.11}], "their_moment_within_spheres_in_the_crystal_μB": [{"Co": 3.12}, {"Co": 3.12}]}, "ground_state": {"method": "r²SCAN+U", "program": "dft", "energy_above_hull_meV_per_atom": 5, "magnetic_order": "antiferromagnetic"}, "notes_on_the_results": {"notes": ["In HSE06 the crystal and the slab may have their open shells in different states, so its band edges are less sure.", "In the slab's middle, the orbitals that have a U started from the crystal's own filling. Near its faces they went on from a thinner slab's, which had started from that too. The free atoms were slightly shaken. Some or all of the outer Co ions ended in another filling than the crystal's. The outer ions' other fillings weren't searched, and one may lie lower."]}, "run_times": {"this_property": ["The learned potential PET-OMat, first guess at the structure, which DFT may not use (40 atoms): 15 s on 4 vCPUs (AMD EPYC).", "The learned potential PET-OMat, screening and relaxations of candidate slabs, 4 runs: from 2.4 min (at most 96 atoms, 1 face) to 16 min (at most 200 atoms, 7 faces) on 16 vCPUs (AMD EPYC), summing to 28 min.", "r²SCAN+U relaxation in a fixed cell, 10 runs (spin-polarised): from 2.3 min (40 atoms, 3×3×3 k-mesh, 5 steps) to 52 min (80 atoms, 9 k-points, cell with vacuum, 19 steps) on 16 vCPUs, summing to 2.2 h.", "r²SCAN+U single point, 13 runs (spin-polarised): from 55 s (40 atoms, 36 k-points) to 12 min (120 atoms, 9 k-points, cell with vacuum) on 16 vCPUs (Intel Xeon), summing to 48 min.", "r²SCAN+U single point with band energies, 4 runs (spin-polarised): from 50 s (40 atoms, 3×3×3 k-mesh, bands at 1 k-point) to 17 min (120 atoms, 9 k-points, bands at 17 k-points, cell with vacuum) on 16 vCPUs, summing to 40 min.", "HSE06 single point with band energies (40 atoms, 3×3×3 k-mesh, bands at 3 k-points, spin-polarised): 4.9 min on 32 vCPUs (Intel Xeon).", "HSE06 single point, with its SCF unconverged, 3 runs (80 atoms, 4 k-points, spin-polarised, cell with vacuum): 19 to 25 min each on 32 vCPUs (Intel Xeon), summing to 66 min.", "HSE06 single point, 2 runs (80 atoms, 4 k-points, spin-polarised, cell with vacuum): 4.6 to 4.7 h each on 32 vCPUs (Intel Xeon).", "HSE06 single point, unfinished (80 atoms, 4 k-points, spin-polarised, cell with vacuum): 5.0 h on 32 vCPUs (Intel Xeon).", "Together these used 562 vCPU-hours.", "These runs were for 4 cuts of its faces together."]}}